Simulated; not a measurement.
{"formula": "TiNiGa", "space_group": "P-62m", "property": "a calculation that gave no result", "of": {"calculation": "magnetocrystalline anisotropy", "settings": {"functional": "r2SCAN", "self-consistent": false}}, "method": {"name": "magnetocrystalline anisotropy, for the crystal as relaxed in r²SCAN", "program": "dft"}, "caution": "The crystal's structure or ground state is in some doubt; see the notes after the results.", "structure": {"cell": {"a": 6.755, "c": 3.102}, "sites": [["Ti", "3f", 0.3927, 0, 0], ["Ni", "1a", 0, 0, 0], ["Ni", "2d", "1/3", "2/3", 0.5], ["Ga", "3g", 0.727, 0, 0.5]], "relaxed_in": "r²SCAN", "starting_structure": "a measured one from the Crystallography Open Database"}, "ground_state": {"method": "r²SCAN", "program": "dft", "energy_above_hull_meV_per_atom": 0, "magnetic_order": "antiferromagnetic", "kind_of_order_is_decided_in_this_method": false}, "notes_on_the_results": {"notes": ["The anisotropy is not settled, since the spins' response to spin–orbit coupling could not be solved.", "The remaining notes are on the crystal's structure and ground state.", "Learned potentials relaxed some other structures of this formula and put them higher, and DFT didn't calculate them, so one may still be lower.", "The magnetic order is undecided, since the lowest states are too close to rank with confidence. DFT often gives a metal weak moments that the real one lacks, so this one's may not be real.", "In its magnetic order, a distortion shifts atoms by up to 0.02 Å, which is averaged out in the structure that is given."]}, "run_times": {"this_calculation": ["r²SCAN single point with force-theorem magnetic anisotropy, stopped by an error (18 atoms, 144 k-points, spin-polarised): 1.8 min on 16 vCPUs (AMD EPYC)."]}}